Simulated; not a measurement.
{"formula": "Sc2Pt9Sb", "space_group": "P4/mmm", "property": "plasma frequency and Fermi velocity", "method": {"name": "r²SCAN", "program": "The DFT code and BoltzTraP2 26.3.1", "known_error": "In our tests on 28 metals, its plasma frequencies missed the measured ones by 13% in the median and were mostly too high, most of all in the magnets Fe and FeSn, at 1.7 and 2.6 times the measured."}, "notes": ["BoltzTraP2 interpolated the bands from 702 irreducible k-points. The sums over the Fermi surface are at 300 K, without spin–orbit coupling. The plasma frequency is Drude's, unscreened. All electrons are taken to have one mean free path λ, which isn't calculated. Correlations that make electrons heavier are left out."], "structure": {"cell": {"a": 3.987, "c": 12.097}, "sites": [["Sc", "2g", 0, 0, 0.3382], ["Pt", "1c", 0.5, 0.5, 0], ["Pt", "2e", 0, 0.5, 0.5], ["Pt", "2h", 0.5, 0.5, 0.3348], ["Pt", "4i", 0, 0.5, 0.1716], ["Sb", "1a", 0, 0, 0]], "relaxed_in": "r²SCAN", "starting_structure": "a calculated one from the Alexandria database"}, "values": {"plasma_frequency_eV": 2.72, "rms_fermi_velocity_1e5_m_per_s": 3.06, "resistivity_times_mean_free_path_1e-16_ohm_m2": 22.2, "lowest_plasma_frequency_eV": 2.5, "highest_plasma_frequency_eV": 2.83, "resistivity_times_mean_free_path_along_best_axis_1e-16_ohm_m2": 21.1, "resistivity_times_mean_free_path_along_worst_axis_1e-16_ohm_m2": 24.7}, "ground_state": {"method": "r²SCAN", "program": "dft", "energy_above_hull_meV_per_atom": 37, "magnetic_order": "none"}, "notes_on_the_results": {"notes": ["The plasma frequency is 2.83 eV in the ab plane and 2.50 along c, with a root mean square of 2.72. On their own k-mesh, these sums have 0.49 states per eV and atom at the Fermi level.", "The resistivity times λ is 21.1 × 10⁻¹⁶ Ω m² in the ab plane and 24.7 along c, with a harmonic mean of 22.2."]}, "run_times": {"this_property": ["r²SCAN single point with band energies (12 atoms, 256 k-points, bands at 50 k-points): 27 s on 4 vCPUs (AMD EPYC).", "r²SCAN single point with band energies, 6 runs (12 atoms, 256 k-points): from 14 s (bands at 126 k-points) to 27 s (bands at 320 k-points) on 16 vCPUs (AMD EPYC), summing to 2.1 min.", "BoltzTraP2, band interpolation and Boltzmann transport, 4 runs (12 atoms, 9 bands): from 3 s (50 irreducible k-points) to 7 s (702 irreducible k-points) on 4 vCPUs (AMD EPYC), summing to 20 s.", "Together these used 37 vCPU-minutes."]}}